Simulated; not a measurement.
{"kind": "a ferroelectric domain wall's energy and its barrier to moving", "material": "SiC", "phase": "wurtzite (P6₃mc), whose non-polar parent has flat hexagonal layers. That phase is assumed, and needn't be the stable one, nor switch in practice", "condition": "a bulk crystal strained across its polar axis, by −4% in both directions, with c relaxed, as in a film", "wall": "180° wall on (31-40), an IDB* with a kink every 3½ cells, whose step moves those kinks", "method": "Plane-wave PAW DFT at 0 K, with no applied field and no zero-point energy, in our DFT code, whose builds are named with the runs below. The main method is r²SCAN+rVV10, on whose forces the structures were relaxed. The periodic cell has 140 sites and two walls, and is 25 Å long. Its first two vectors are the single domain's, and its third was free, under that domain's own stress, so that the energies are enthalpies. The two domains were joined at a plane and relaxed, from 3 starts. The learned potential PET-MAD then relaxed 15 shaken or shifted copies of one wall, and found no other low form that passed our tests. The step is a climbing elastic band of 7 images, on which one wall moves by 0.71 Å to its next like place, everywhere at once. PET-MAD relaxed 4 starting paths, and DFT 2 of them, with steps that the potential proposed. All that was done again in r²SCAN and PBEsol, each from its own relaxed crystal. The values in LDA and HSE06 are single points on the main method's structures, stretched to each one's own lattice, which tend to agree better than separate relaxations would. Our DFT code's energies are on a 4×2×1 k-mesh through Γ, where the relaxations had it shifted, at a cutoff of 390 eV. Its search for lower electronic states was on for each of those points, which were closed shells, without spin. A real wall moves far more easily, by small nuclei and with the help of heat.", "numerical_checks": "In a few early wurtzites and PbTiO₃, VASP's wall energies and barriers on the same structures lay within 3% of these. In 19 walls a search three times as wide changed no energy by over 0.1%, and lowered no barrier by over 3.4 mJ/m² (7%). In short cells of 17 wurtzites and PbTiO₃ the RPA's wall energies lay 3 to 14% over r²SCAN's, and its barriers within 9%. In AgI, CuI and CuBr its energies were 25 to 290% higher, and its barriers up to 41%. In nine fluorites its energies lay within 3%, but for the Pbca wall's, which were about 10 mJ/m² (35 to 71%) lower, and its barriers were up to 54% higher. In longer cells GaN's values moved by under 1%, and the energy and barrier of PbTiO₃'s 90° wall by 1.5 and 11%.", "series": ["The 180° wall on (31-40), an IDB* with a kink every 3½ cells, whose step moves those kinks, in bulk SiC that is strained across its polar axis, changing the biaxial strain"], "lab_check": "No measured barrier or binding energy was found, nor any directly measured wall energy, so those are unchecked. The main method met five of six marks on walls' structure and gap, which were set beforehand. At GaN's (10-10) wall one domain's Ga layers lie 7.5 pm along c from the other's N layers, against a measured 8 ± 1 (7% less), and the wall expands by 4.7 pm, against 0 ± 4, which is the miss (1.7% of the planes' spacing; Labat et al., doi:10.1021/acsnano.5b03857). That plane is lower than (11-20), as is seen. The gap there is unchanged within 0.4%, where luminescence suggests a fall of 0.55% (arXiv:1607.04036). That met its mark only barely, so small changes of a gap shouldn't be trusted. In GaN with 31% Sc, the steps between facing columns are 2% larger for the metals, and 15% smaller for N, than those imaged in a film that its authors modelled at that share (arXiv:2312.08645).", "wall_energy_mJ_per_m2": {"r²SCAN+rVV10": 633.8, "r²SCAN": 611.9, "PBEsol": 636.4, "LDA": 659.4, "HSE06": 642.6}, "barrier_to_one_step_mJ_per_m2": {"r²SCAN+rVV10": 353.8, "r²SCAN": 352.8, "PBEsol": 335.4, "LDA": 345.8, "HSE06": 360.7}, "agreement": "The methods agree on the sign of the wall's energy, and span 7% of the largest value. The methods agree on the sign of the barrier, and span 7% of the largest value.", "frame": "The wall lies in the xy plane, with the domain A above it and B below, and a step moves it upwards, so that B grows. From the non-polar parent, A's cations are shifted against its anions towards +x, and B's towards −x, and at a 90° wall both towards +z as well. A row is a line of atoms along x.", "in_r²SCAN+rVV10": {"single_domain": {"lattice_Å": {"a": 2.95, "c": 5.083}, "tensile_stress_GPa": {"a": -29.8, "c": 0.0}, "change_of_polarisation_as_the_wall_passes_by_Berry_phases_µC_per_cm2": 420.6}, "expansion_across_the_wall_pm": 2, "offset_of_A's_cation_lattice_from_B's_along_x_and_y_pm": [77, 0], "rows_across_the_wall": {"columns": "element, height above the wall (Å), shift along x (Å) from the middle of its three anions in the basal plane and the two along c", "rows": ["Si -5.8 -0.661", "Si -5.5 -0.661", "Si -5.1 -0.661", "Si -4.8 -0.659", "Si -4.4 -0.664", "Si -4.1 -0.658", "Si -3.7 -0.666", "Si -3.4 -0.661", "Si -3.0 -0.664", "Si -2.7 -0.669", "Si -2.2 -0.672", "Si -2.0 -0.672", "Si -1.5 -0.555", "Si -1.3 -0.674", "Si -0.8 -0.557", "Si -0.6 -0.559", "Si -0.1 -0.562", "Si 0.1 0.562", "Si 0.6 0.559", "Si 0.8 0.557", "Si 1.3 0.674", "Si 1.5 0.555", "Si 2.0 0.672", "Si 2.2 0.672", "Si 2.7 0.669", "Si 3.0 0.664", "Si 3.4 0.661", "Si 3.7 0.666", "Si 4.1 0.658", "Si 4.4 0.664", "Si 4.8 0.659", "Si 5.1 0.661", "Si 5.5 0.661", "Si 5.8 0.661", "Si 6.3 0.661"]}, "bonds_and_charges": {"about": "An ion's neighbours are the counter-ions within 1.27 times the mean of its three shortest bonds.", "in_a_domain": {"Si": {"ions_by_number_of_neighbours": {"4": 2}, "shortest_mean_longest_bond_Å": [1.827, 1.84, 1.881], "least_and_most_Bader_charge": [2.96, 2.96]}, "C": {"least_and_most_Bader_charge": [-2.96, -2.96]}}, "within_2.9_Å_of_the_wall": {"Si": {"ions_by_number_of_neighbours": {"4": 16}, "shortest_mean_longest_bond_Å": [1.791, 1.827, 1.881], "least_and_most_Bader_charge": [2.98, 2.99]}, "C": {"least_and_most_Bader_charge": [-2.99, -2.97]}}, "the_same_at_the_top_of_the_step": {"Si": {"ions_by_number_of_neighbours": {"3": 1, "4": 15}, "shortest_mean_longest_bond_Å": [1.765, 1.824, 1.917], "least_and_most_Bader_charge": [2.86, 3.0]}, "C": {"least_and_most_Bader_charge": [-3.01, -2.85]}}}, "step": {"wall's_area_in_the_cell_Å2": 54.1, "images'_energies_meV": [0, 454, 1197, 848, 950, 1197, 546, 1, 0], "share_of_the_step's_dipole_by_formal_charges": [0.0, 0.11, 0.31, 0.49, 0.56, 0.69, 0.88, 1.0, 1.0], "furthest_move": "Si, by 0.78 Å", "order": "The cell's 2 moving rows go one after another.", "field_that_would_tilt_every_image_below_the_start_to_first_order_MV_per_cm": 41.0}}, "in_r²SCAN": {"lattice_Å": {"a": 2.952, "c": 5.087}, "tensile_stress_GPa": {"a": -29.7, "c": 0.0}, "change_of_polarisation_as_the_wall_passes_by_Berry_phases_µC_per_cm2": 419.4}, "in_PBEsol": {"lattice_Å": {"a": 2.953, "c": 5.094}, "tensile_stress_GPa": {"a": -28.1, "c": 0.0}, "change_of_polarisation_as_the_wall_passes_by_Berry_phases_µC_per_cm2": 420.9}, "band_edges": {"about": "On the k-mesh, with the potentials lined up in the middles of the domains.", "r²SCAN+rVV10": {"gap_of_a_single_domain_eV": 2.145, "gap_of_the_cell_with_walls_eV": 2.305, "shifts_of_its_valence_and_conduction_edges_eV": [-0.05, 0.11]}, "HSE06": {"gap_of_a_single_domain_eV": 2.69, "gap_of_the_cell_with_walls_eV": 2.849, "shifts_of_its_valence_and_conduction_edges_eV": [-0.05, 0.11]}}, "structure_in_r²SCAN+rVV10": {"about": "The atoms within 5.5 Å of the plane where the domains were joined, in Å.", "cell": [[5.083, 0.0, 0.0], [0.0, 10.635, 0.0], [0.0, 6.127, 24.833]], "atoms": ["Si 2.078 4.824 -5.089", "C 0.197 4.822 -5.089", "Si -0.462 0.322 -4.848", "C 2.739 0.324 -4.846", "Si 2.077 1.961 -4.382", "C 0.197 1.961 -4.382", "Si -0.461 8.093 -4.139", "C 2.739 8.093 -4.139", "Si 2.076 -0.906 -3.671", "C 0.197 -0.906 -3.669", "Si -0.463 5.230 -3.435", "C 2.738 5.229 -3.435", "Si 2.078 6.864 -2.960", "C 0.196 6.864 -2.958", "Si -0.466 2.368 -2.727", "C 2.749 2.375 -2.728", "Si 2.073 4.001 -2.254", "C 0.206 3.996 -2.257", "Si -0.469 -0.495 -2.010", "C 2.756 -0.495 -2.015", "Si 2.076 1.131 -1.597", "C 0.195 1.130 -1.595", "Si -0.469 7.279 -1.299", "C 2.756 7.276 -1.303", "Si 2.078 8.900 -0.881", "C 0.197 8.901 -0.880", "Si -0.468 4.449 -0.633", "C 2.744 4.441 -0.635", "Si 2.074 6.035 -0.167", "C 0.204 6.043 -0.165", "Si 0.309 1.561 0.166", "C 2.179 1.553 0.165", "Si 2.851 3.147 0.632", "C -0.361 3.155 0.634", "Si 0.305 9.330 0.882", "C 2.186 9.330 0.880", "Si 2.852 0.316 1.299", "C -0.373 0.320 1.303", "Si 0.307 6.466 1.597", "C 2.187 6.467 1.594", "Si 2.851 8.091 2.011", "C -0.373 8.091 2.016", "Si 0.310 3.595 2.253", "C 2.177 3.600 2.256", "Si 2.849 5.228 2.726", "C -0.366 5.221 2.727", "Si 0.305 0.732 2.960", "C 2.187 0.731 2.958", "Si 2.846 2.366 3.434", "C -0.355 2.367 3.434", "Si 0.306 8.502 3.672", "C 2.186 8.502 3.669", "Si 2.844 10.138 4.140", "C -0.356 10.138 4.139", "Si 0.306 5.635 4.380", "C 2.186 5.635 4.381", "Si 2.845 7.274 4.849", "C -0.356 7.272 4.849", "Si 0.305 2.772 5.087", "C 2.186 2.774 5.087"]}, "run_times": ["r²SCAN+rVV10 relaxation of the unit cell in our DFT code, with starts or steps proposed by the learned potential PET-MAD, and its Berry phases, 2 runs (4 atoms): 21 to 29 s each on 8 vCPUs (AMD EPYC).", "r²SCAN+rVV10 relaxations and elastic bands of a clean wall in our DFT code, with starts or steps proposed by the learned potential PET-MAD (140 atoms): 1,084 s on 16 vCPUs (AMD EPYC).", "r²SCAN+rVV10 single points in our DFT code, with a search for lower electronic states (140 atoms): 53 s on 16 vCPUs (AMD EPYC).", "LDA relaxation of the unit cell in our DFT code, with starts or steps proposed by the learned potential PET-MAD, and its Berry phases, 2 runs (4 atoms): 16 to 33 s each on 8 vCPUs (AMD EPYC).", "LDA single points in our DFT code, with a search for lower electronic states (140 atoms): 37 s on 16 vCPUs (AMD EPYC).", "HSE06 relaxation of the unit cell in our DFT code, with starts or steps proposed by the learned potential PET-MAD, 2 runs (4 atoms): 16 to 35 s each on 8 vCPUs (AMD EPYC).", "HSE06 single points in our DFT code, with a search for lower electronic states (140 atoms): 23 s on one H200.", "r²SCAN relaxation of the unit cell in our DFT code, with starts or steps proposed by the learned potential PET-MAD, and its Berry phases, 2 runs (4 atoms): 21 to 41 s each on 8 vCPUs (AMD EPYC).", "r²SCAN relaxations and elastic bands of a clean wall in our DFT code, with starts or steps proposed by the learned potential PET-MAD (140 atoms): 1,282 s on 16 vCPUs (AMD EPYC).", "r²SCAN single points in our DFT code, with a search for lower electronic states (140 atoms): 30 s on 16 vCPUs (AMD EPYC).", "PBEsol relaxation of the unit cell in our DFT code, with starts or steps proposed by the learned potential PET-MAD, and its Berry phases, 2 runs (4 atoms): 19 to 41 s each on 8 vCPUs (AMD EPYC).", "PBEsol relaxations and elastic bands of a clean wall in our DFT code, with starts or steps proposed by the learned potential PET-MAD (140 atoms): 1,130 s on 16 vCPUs (AMD EPYC).", "PBEsol single points in our DFT code, with a search for lower electronic states (140 atoms): 28 s on 16 vCPUs (AMD EPYC)."]}